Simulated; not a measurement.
{"formula": "Na2CaPaF8", "space_group": "I-4m2", "property": "orbital make-up of the electronic states", "method": {"name": "r²SCAN, with Löwdin's projections of the states", "program": "our DFT code", "known_error": "In our tests on 61 crystals, our DFT code and VASP agreed within 0.05 eV on a centre and 1 point on a share nine times in ten, but another choice of orbitals often changes a share by 10 to 60% of itself, and typically moves a centre by 0.1 eV, or by 0.3 for an early metal's d and 0.7 for a metal's p."}, "notes": ["Our DFT code projects the states on free atoms' orbitals, made orthogonal by Löwdin's method, and our own script averages over energy, so counts and shares are approximate.", "A shell's centre is the mean energy of the middle 80% of its filled states, over all its element's atoms, and its marks are the means around their 10% and 90% points. Its count includes its share of the bonds, so a formally empty shell has one too.", "What a shell has below the lowest energy that is counted, as in the 2s bands of N, O and F, is left out, so its count can be short.", "Energies are from the valence-band top, and states are counted down to −12 eV. A shell may have gaps between its marks, so its centre is a mean and needn't be a level. Weight in a distant band can pull a mark far out, and the centre too.", "In reality the 5f states of Pa are much changed by spin–orbit coupling and by correlation, which are left out, so their figures are only a rough guide.", "The shares of the highest filled and the lowest empty state are means over any states that are degenerate with them. Those within 0.3 eV can differ, since a flatter band nearby can outweigh that state.", "The rest of the states lies in shells that aren't named, such as most elements' outer s, or in no orbital, as between the atoms. Most metals' empty p shells aren't projected on, so their neighbours' counts and shares take in part of that weight.", "The empty d shell of Ca is projected on for the shares, and not for the counts.", "The d shells of Ca and Pa are wide enough to take in part of the neighbours' states, so their weight in the filled states can be too high.", "The remaining notes are on the crystal's structure and ground state.", "Few compounds of Pa have been made, so a missing competing phase is likelier than usual.", "A partly filled 5f shell has several states in r²SCAN, and a calculation can end in one that is up to 0.1 eV per atom above the lowest, with another gap and another ranking of the magnetic orders.", "r²SCAN puts the filled 5f levels of protactinium too high and the empty ones too low, so the real gap may be much wider than r²SCAN's, as it was by 1.5 to 2 eV in our tests of three dioxides.", "With spin–orbit coupling a gap in r²SCAN is usually too narrow, so it needn't be nearer the real one than the gap without.", "r²SCAN can choose the wrong magnetic order, or give one to a crystal that really has none."], "caution": "The crystal's structure or ground state is in some doubt; see the notes after the results.", "values": {"filled_shells": {"Pa 6d": {"electrons_per_atom": 1.1, "centre_eV": -7.69, "lower_mark_eV": -8.0, "upper_mark_eV": -7.1}, "Pa 5f": {"electrons_per_atom": 1.6, "centre_eV": -2.65, "lower_mark_eV": -7.2, "upper_mark_eV": 0.0}, "F 2p": {"electrons_per_atom": 5.6, "centre_eV": -6.62, "lower_mark_eV": -7.8, "upper_mark_eV": -5.7}}, "shares_within_0.3_eV_of_the_valence_band_top_percent": {"Pa 5f": 94, "F 2p": 5, "the rest": 1}, "shares_within_0.3_eV_of_the_conduction_band_bottom_percent": {"Pa 5f": 94, "F 2p": 4, "the rest": 1}, "shares_of_the_highest_filled_state_percent": {"Pa 5f": 94, "F 2p": 5, "the rest": 1}, "shares_of_the_lowest_empty_state_percent": {"Pa 5f": 92, "F 2p": 5, "Ca 3d": 2, "the rest": 2}, "other_spins_edge_below_the_valence_band_top_eV": 5.35, "other_spins_edge_above_the_conduction_band_bottom_eV": 0.63, "top_and_bottom_have_opposite_spins": false}, "structure": {"cell": {"a": 5.49, "c": 10.919}, "sites": [["Na", "2a", 0, 0, 0], ["Na", "2c", 0, 0.5, 0.25], ["Ca", "2b", 0, 0, 0.5], ["Pa", "2d", 0, 0.5, 0.75], ["F", "16j", 0.2371, 0.2537, 0.6271]], "relaxed_in": "r²SCAN", "starting_structure": "a calculated one from the Open Quantum Materials Database"}, "ground_state": {"method": "r²SCAN", "program": "our DFT code", "energy_above_hull_meV_per_atom": 15, "magnetic_order": "ferromagnetic", "kind_of_order_is_decided_in_this_method": false}, "notes_on_the_results": {"notes": ["The remaining notes are on the crystal's structure and ground state.", "The ground state's moments on protactinium are the spins alone, without the orbital moments that spin–orbit coupling brings. The real moments on protactinium, and their order, may be quite different, or they may vanish.", "The magnetic order is undecided, since the lowest states are too close to rank with confidence."]}, "run_times": {"this_property": ["Our DFT code, r²SCAN single point with density of states, 2 runs (12 atoms, 6×6×6 k-mesh, 12×12×12 k-mesh for the density of states, spin-polarised): 52 to 63 s each on 16 vCPUs (Intel Xeon).", "Of these, the runs added for the analysis of the shells (methods run: r²SCAN) used 14 vCPU-minutes.", "Of these, the runs added for the analysis of the band edges (methods run: r²SCAN) used 17 vCPU-minutes.", "A calculation may also rest on runs that weren't added for it."]}}